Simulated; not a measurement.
{"formula": "C26H16F8P2", "space_group": "P-1", "property": "refractive index and optical absorption", "method": {"name": "r²SCAN+rVV10 by independent particles, moved to HSE06's gap, without excitons, local fields, phonons or spin–orbit coupling", "program": "dft", "known_error": "In our tests on three crystals of molecules or rare-gas atoms the refractive index was 6 to 9% too high, partly because their relaxed cells are denser than the measured ones."}, "notes": ["Local fields, which are strong in a molecule or a molecular ion, would lower the index most along its bonds, and can halve the birefringence.", "The onsets rest on HSE06's gap, which is too narrow in such crystals, and leave out excitons, which lower a real edge and so take back much of that error, or reverse it. In our two tests, that gap lay 0.3 and 0.4 eV above the measured edge of absorption.", "Coordinates of k are in the reciprocal axes of the conventional cell.", "The remaining notes are on the crystal's structure and ground state.", "In a crystal of molecules, the gap in r²SCAN+rVV10 was typically 35 to 45% narrower than by G₀W₀ in our tests."], "caution": "The crystal's structure or ground state is in some doubt; see the notes after the results.", "structure": {"cell": {"a": 7.203, "b": 8.954, "c": 9.18, "alpha": 111.54, "beta": 97.36, "gamma": 96.13}, "sites": [["C", "2i", 0.0055, 0.29, 0.0211], ["C", "2i", 0.0063, 0.9577, 0.199], ["C", "2i", 0.0901, 0.8649, 0.0773], ["C", "2i", 0.1699, 0.0907, 0.7695], ["C", "2i", 0.1825, 0.3461, 0.9984], ["C", "2i", 0.2013, 0.6332, 0.4568], ["C", "2i", 0.2599, 0.2456, 0.8758], ["C", "2i", 0.2151, 0.4793, 0.4532], ["C", "2i", 0.2628, 0.7762, 0.5919], ["C", "2i", 0.292, 0.4652, 0.5931], ["C", "2i", 0.347, 0.7537, 0.7262], ["C", "2i", 0.3601, 0.6027, 0.7315], ["C", "2i", 0.4755, 0.051, 0.5802], ["H", "2i", 0.0576, 0.6322, 0.8842], ["H", "2i", 0.1634, 0.3741, 0.344], ["H", "2i", 0.2266, 0.9138, 0.0612], ["H", "2i", 0.2599, 0.4663, 0.0737], ["H", "2i", 0.2981, 0.3453, 0.594], ["H", "2i", 0.4248, 0.9509, 0.3206], ["H", "2i", 0.4822, 0.1775, 0.5927], ["H", "2i", 0.4229, 0.5945, 0.8413], ["P", "2i", 0.2278, 0.97, 0.5771], ["F", "2i", 0.1017, 0.1073, 0.2958], ["F", "2i", 0.1225, 0.6453, 0.3209], ["F", "2i", 0.434, 0.3047, 0.8591], ["F", "2i", 0.4198, 0.8866, 0.859]], "relaxed_in": "r²SCAN+rVV10", "starting_structure": "a measured one from the Crystallography Open Database"}, "values": {"refractive_index_at_long_wavelengths": 1.79, "electronic_permittivity": 3.21, "refractive_index_at_589_nm": 1.84, "refractive_index_at_589_nm_by_polarisation": {"at 40° from a": 1.72, "at 43° from c": 1.81, "at 48° from b": 1.99}, "birefringence_at_long_wavelengths": 0.232, "birefringence_at_589_nm": 0.267, "abbe_number": 21, "onset_of_direct_absorption_at_1_per_μm_eV": 4.14, "onset_above_band_gap_eV": 0.09, "onset_of_direct_absorption_at_10_per_μm_eV": 4.32, "direct_absorption_at_589_nm_per_μm": 0, "efficiency_of_an_ideal_solar_cell_0.5_μm_thick_by_direct_absorption_percent": 0.0}, "ground_state": {"method": "r²SCAN+rVV10", "program": "dft", "energy_above_hull_meV_per_atom": 321, "magnetic_order": "none"}, "notes_on_the_results": {"notes": ["Every transition is moved up by 0.81 eV, which makes the least direct gap 4.14 eV, as in HSE06. The band gap in HSE06 is 4.05 eV, and without phonons nothing is absorbed between the two.", "The transition across r²SCAN+rVV10's least direct gap, at a point near k = (0.07, 0.23, −0.25), is weak: its Kane energy 2|p|²/m is 0.05 eV, as a mean over polarisations. The first transition at that point whose mean Kane energy is 1 eV or more lies 0.30 eV higher.", "Some polarisation reaches 1 per μm at 4.14 eV, and at 4.70 eV all of them do, a spread of 0.56 eV. The first polarisation lies at 10° from b and the last at 26° from a, 83° apart.", "Up to 11 eV, the mean ε₂, smoothed by 0.1 eV, has peaks of 4.8 at 5.8 eV and 5.4 at 6.2 eV.", "The remaining notes are on the crystal's structure and ground state.", "The crystal's relaxation moved far from the starting structure.", "Its volume ends 10% smaller and its cell's c ends 7% shorter than in the measured structure from which it began. The calculation leaves out thermal and zero-point expansion."]}, "run_times": {"this_property": ["HSE06 single point with band energies (52 atoms, 12 k-points, bands at 8 k-points): 19 s on 16 vCPUs (AMD EPYC).", "r²SCAN+rVV10 single point with independent-particle optics (52 atoms, 36 k-points, 222 bands, k·p interpolation between the k-points): 53 s on 16 vCPUs (Intel Xeon).", "r²SCAN+rVV10 single point with independent-particle optics (52 atoms, 36 k-points, 1 k-point for the optics, 74 empty bands): 17 s on 16 vCPUs (AMD EPYC).", "Together these used 24 vCPU-minutes."]}}